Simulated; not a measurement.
{"formula": "La6CuSn2", "space_group": "P-62m", "property": "magnetic ground state among collinear orders", "method": {"name": "r²SCAN", "program": "dft", "known_error": "On metals with no moment on V to Ni or in an f shell in our tests, it told rightly whether a magnet has a net moment or is an antiferromagnet in 4 of 7, gave moments to 7 of 18 that have no magnetic order, and made weak magnets' moments several times too large. Its competing phases and elements may have used any of our builds. Put on one zero, their energies agreed within 0.13 meV per atom in nine of ten, but about one magnetic run in fifty ended in another state."}, "notes": ["The moments are spins alone, and a site's is that within a sphere whose radius is about 0.4 of its atom's shortest bond.", "A label such as La1 counts that element's sites, in the structure's order.", "The values with spin–orbit coupling rest on a further run, with no atom moved and the spins started along c. All the others leave it out.", "The polarisation is averaged over about 0.1 eV.", "r²SCAN can give a metal moments that are too large, or that the real one lacks, and can choose the wrong order."], "caution": "Some of these results are doubtful; see the notes after them.", "values": {"magnetic_order": "ferromagnetic", "kind_of_order_is_decided_in_this_method": true, "net_moment_μB_per_formula_unit": 1.43, "magnetisation_T": 0.058, "site_moments_μB": {"La1": 0.16, "La2": 0.04, "Sn": -0.04}, "spin_polarisation_at_fermi_level_percent": 52, "with_spin_orbit": {"sizes_of_spin_moments_μB": {"La": {"from": 0.04, "to": 0.17}}, "net_spin_moment_μB_per_formula_unit": 1.45}, "without_it_on_the_same_k_points": {"sizes_of_spin_moments_μB": {"La": {"from": 0.04, "to": 0.17}}, "net_spin_moment_μB_per_formula_unit": 1.46}, "list_of_orders": [{"order": "parallel spins (0.3 μB on only half of the La)", "energy_meV_per_magnetic_atom": 0}, {"order": "parallel spins (0.3 μB on only 1/3 of the La)", "energy_meV_per_magnetic_atom": 7.3}, {"order": "spins opposed in 1/3 of the La1–La1 pairs at 4.45 Å, none at 4.52 Å and 2/3 at 6.30 Å", "energy_meV_per_magnetic_atom": 8.0}, {"order": "spins opposed in 2/3 of the La1–La1 pairs at 4.45 Å, none at 4.52 Å and none at 6.30 Å", "energy_meV_per_magnetic_atom": 34}]}, "structure": {"cell": {"a": 8.422, "c": 4.646}, "sites": [["La", "3f", 0.4376, 0, 0], ["La", "3g", 0.7817, 0, 0.5], ["Cu", "1a", 0, 0, 0], ["Sn", "2d", "1/3", "2/3", 0.5]], "relaxed_in": "r²SCAN", "starting_structure": "a calculated one from the Alexandria database"}, "ground_state": {"method": "r²SCAN", "program": "dft", "energy_above_hull_meV_per_atom": 10}, "notes_on_the_results": {"notes": ["By their coarse meshes of k-points, the list's energies can be several meV off.", "This is the lowest state found from nine collinear starts. The list's distances and energies, per magnetic atom, are from rougher runs with fewer k-points, on the structure to which parallel spins first relaxed. With the two compared states relaxed and with the full k-points, the best other state (spins opposed in none of the pairs at 4.45 Å, none at 4.52 Å and all at 6.30 Å) lies 6.2 meV per magnetic atom higher. The list leaves out further states, from +36 up. The atoms that count as magnetic here are half of the La.", "Parallel spins gain 10.1 meV per magnetic atom in another structure, to which an opposed order led, and the comparison allows for that."]}}